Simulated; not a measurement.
{"formula": "Y2ThRu3", "space_group": "P-3m1", "property": "electric field gradients and quadrupole couplings", "method": {"name": "r²SCAN", "program": "dft", "known_error": "In our tests on 74 crystals, 83 quadrupole couplings of various elements lay typically 10% from the measured ones, and within 25% four times in five, though small ones can be far off."}, "notes": ["The gradients are for atoms at rest. Vzz is the tensor's principal value of largest size. A coupling is the size of eQVzz/h, for the isotope's tabulated quadrupole moment Q (Stone, IAEA, INDC(NDS)-0833, 2021). A site's number counts its element's sites in the structure's order.", "Spin–orbit coupling is left out, which can move the gradients at and beside Th. In our tests it moved some heavy elements' by next to nothing, and Bi's in Bi₂Se₃ by over half.", "We haven't compared a gradient at Th with measurement, so the known error doesn't cover it."], "caution": "Some of these results are doubtful; see the notes after them.", "structure": {"cell": {"a": 4.864, "c": 5.963}, "sites": [["Y", "2d", "1/3", "2/3", 0.3438], ["Th", "1a", 0, 0, 0], ["Ru", "1b", 0, 0, 0.5], ["Ru", "2d", "1/3", "2/3", 0.8418]], "relaxed_in": "r²SCAN", "starting_structure": "a calculated one from the Alexandria database"}, "values": {"sites": {"Y": {"Vzz_1e21_V_per_m2": -0.21, "asymmetry": 0.0}, "Th": {"Vzz_1e21_V_per_m2": -2.97, "asymmetry": 0.0, "isotope": "229Th", "quadrupole_coupling_size_MHz": 223, "highest_NQR_line_MHz": 67.0}, "Ru1": {"Vzz_1e21_V_per_m2": 4.2, "asymmetry": 0.0, "Vzz_axis": "along c (towards a neighbouring Th)", "isotope": "101Ru", "quadrupole_coupling_size_MHz": 46.7, "highest_NQR_line_MHz": 14.0}, "Ru2": {"Vzz_1e21_V_per_m2": -2.6, "asymmetry": 0.0, "Vzz_axis": "along c (towards a neighbouring Y)", "isotope": "101Ru", "quadrupole_coupling_size_MHz": 28.9, "highest_NQR_line_MHz": 8.68}}}, "ground_state": {"method": "r²SCAN", "program": "dft", "energy_above_hull_meV_per_atom": 7, "magnetic_order": "none"}, "notes_on_the_results": {"notes": ["By Löwdin's projections, Ru1's d orbitals hold 7.51 electrons, and dxy + dx²−y² − (dxz + dyz)/2 − dz² is +0.07, with z along the axis of Vzz; Ru2's d orbitals hold 7.49 electrons, and dxy + dx²−y² − (dxz + dyz)/2 − dz² is −0.04, with z along the axis of Vzz. These counts move charge from anions to cations, so they compare only between sites with like neighbours, and to about 0.03 electron. A positive imbalance makes Vzz more positive, but uneven p orbitals, which aren't counted, often outweigh it.", "At Y and Th, a coarser mesh of k-points may change the gradient by up to a quarter, or by 0.04 × 10²¹ V/m² where it is small."]}, "run_times": {"this_property": ["r²SCAN single point with electric field gradients (6 atoms, 3,888 k-points): 14 s on 16 vCPUs (Intel Xeon).", "r²SCAN single point with electric field gradients (6 atoms, 1,764 k-points): 37 s on 4 vCPUs (Intel Xeon).", "r²SCAN single point (6 atoms, 900 k-points): 29 s on 4 vCPUs (Intel Xeon).", "Together these used 8.1 vCPU-minutes."]}}